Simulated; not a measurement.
{"formula": "Ca3RhBi3", "space_group": "C2/m", "property": "orbital make-up of the electronic states", "method": {"name": "r²SCAN+rVV10, with Löwdin's projections of the states", "program": "our DFT code", "known_error": "In our tests on 61 crystals, our DFT code and VASP agreed within 0.05 eV on a centre and 1 point on a share nine times in ten, but another choice of orbitals often changes a share by 10 to 60% of itself, and typically moves a centre by 0.1 eV, or by 0.3 for an early metal's d and 0.7 for a metal's p."}, "notes": ["Our DFT code projects the states on free atoms' orbitals, made orthogonal by Löwdin's method, and our own script averages over energy, so counts and shares are approximate.", "A shell's centre is the mean energy of the middle 80% of its filled states, over all its element's atoms, and its marks are the means around their 10% and 90% points. Its count includes its share of the bonds, so a formally empty shell has one too.", "Energies are from the Fermi level, and states are counted down to −12 eV, or −17 for Bi 6s and Bi 6p. A shell may have gaps between its marks, so its centre is a mean and needn't be a level. Weight in a distant band can pull a mark far out, and the centre too.", "Densities of states are of both spins, and are converged to about 5%, except beside narrow peaks and in dips. Those at the Fermi level are averaged over about 0.1 eV, so beside a steep edge they take in its tail.", "The rest of the states lies in shells that aren't named, such as most elements' outer s, or in no orbital, as between the atoms. Most metals' empty p shells aren't projected on, so their neighbours' counts and shares take in part of that weight.", "The empty d shell of Ca is projected on for the shares, and not for the counts.", "The d shell of Ca is wide enough to take in part of the neighbours' states, so its weight at the Fermi level can be too high.", "These states are calculated without spin–orbit coupling, which would split Bi 6p."], "values": {"filled_shells": {"Rh 4d": {"electrons_per_atom": 8.7, "centre_eV": -2.11, "lower_mark_eV": -3.7, "upper_mark_eV": -0.8}, "Bi 6s": {"electrons_per_atom": 1.8, "centre_eV": -11.1, "lower_mark_eV": -12.0, "upper_mark_eV": -8.3}, "Bi 6p": {"electrons_per_atom": 4.1, "centre_eV": -2.65, "lower_mark_eV": -4.4, "upper_mark_eV": -0.7}}, "states_at_the_fermi_level_per_eV_per_atom": 0.53, "mean_states_per_eV_per_atom_in_ranges_from_the_fermi_level": {"−1.5 to 0 eV": 0.61, "−0.3 to 0 eV": 0.46, "0 to 0.3 eV": 0.54, "0 to 1.5 eV": 0.42}, "shares_at_the_fermi_level_percent": {"Bi 6p": 41, "Ca 3d": 26, "Rh 4d": 24, "Bi 6s": 2, "the rest": 7}, "states_at_the_fermi_level_per_eV_per_atom_of_its_element": {"Ca 3d": 0.32, "Rh 4d": 0.88, "Bi 6s": 0.03, "Bi 6p": 0.51}}, "structure": {"cell": {"a": 11.682, "b": 4.562, "c": 15.276, "beta": 105.69}, "sites": [["Ca", "4i", 0.039, 0, 0.3881], ["Ca", "4i", 0.0615, 0, 0.9107], ["Ca", "4i", 0.2586, 0, 0.2358], ["Rh", "4i", 0.2542, 0, 0.6072], ["Bi", "4i", 0.3356, 0, 0.9262], ["Bi", "4i", 0.3534, 0, 0.4584], ["Bi", "4i", 0.4482, 0, 0.7556]], "relaxed_in": "r²SCAN+rVV10", "starting_structure": "a calculated one from the Alexandria database"}, "ground_state": {"method": "r²SCAN+rVV10", "program": "our DFT code", "energy_above_hull_meV_per_atom": 88, "magnetic_order": "none"}, "notes_on_the_results": {"notes": ["Within 1.5 eV of the Fermi level the density of states, per eV and atom and averaged over about 0.1 eV, is highest (1.15) at the lower end of that range. Within 1.5 eV of the Fermi level it is lowest (0.30) at −0.35 eV."]}, "run_times": {"this_property": ["Our DFT code, r²SCAN+rVV10 single point with density of states, 2 runs (14 atoms, 9×9×9 k-mesh, 16×16×16 k-mesh for the density of states): 2.8 to 9.3 min each on 16 vCPUs.", "Of these, the runs added for the analysis of the shells (methods run: r²SCAN+rVV10) used 45 vCPU-minutes.", "Of these, the runs added for the analysis of the Fermi level (methods run: r²SCAN+rVV10) used 2.5 vCPU-hours.", "A calculation may also rest on runs that weren't added for it."]}}